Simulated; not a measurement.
{"formula": "Cs2SnI2Cl4", "space_group": "I4/mmm", "property": "refractive index and optical absorption", "method": {"name": "r²SCAN+rVV10 by independent particles, moved to HSE06's gap, without excitons, local fields, phonons or spin–orbit coupling", "program": "dft", "known_error": "In our tests on 54 crystals with direct gaps over 1.2 eV, it missed the refractive index measured below the gap by 3% on average, while Abbe numbers were about a quarter too high, and absorption near the edge was often only half the measured."}, "notes": ["If p, d or f levels of I form a band edge, spin–orbit coupling mixes them, which can brighten a weak or forbidden transition, though not one that parity forbids, and can shrink the spread between polarisations.", "The onsets share the error of HSE06's gap. In our tests on 31 oxides and halides of Zn, Cd, Ga, In, Ge, Sn or Sb, HSE06's gap was nearly always narrower than the measured one, by 0.55 eV on average.", "The remaining notes are on the crystal's structure and ground state.", "The gap of a halide in r²SCAN+rVV10 is typically 25 to 35% too narrow, by our tests.", "With spin–orbit coupling a gap in r²SCAN+rVV10 is usually too narrow, so it needn't be nearer the real one than the gap without."], "caution": "Some of these results are doubtful; see the notes after them.", "structure": {"cell": {"a": 7.911, "c": 10}, "sites": [["Cs", "4d", 0, 0.5, 0.25], ["Sn", "2a", 0, 0, 0], ["I", "4e", 0, 0, 0.2818], ["Cl", "8h", 0.2212, 0.2212, 0]], "relaxed_in": "r²SCAN+rVV10", "starting_structure": "a calculated one, made by putting other elements into a structure from the Materials Project or the Crystallography Open Database and relaxing it with the learned potential PET-OMat"}, "values": {"refractive_index_at_long_wavelengths": 1.9, "electronic_permittivity": 3.6, "refractive_index_at_589_nm": 1.98, "refractive_index_at_589_nm_by_polarisation": {"across c": 1.92, "along c": 2.1}, "birefringence_at_long_wavelengths": 0.123, "birefringence_at_589_nm": 0.176, "abbe_number": null, "onset_of_direct_absorption_at_1_per_μm_eV": 2.55, "onset_above_band_gap_eV": 0.37, "onset_of_direct_absorption_at_10_per_μm_eV": 3.44, "direct_absorption_at_589_nm_per_μm": 0, "efficiency_of_an_ideal_solar_cell_0.5_μm_thick_by_direct_absorption_percent": 9.9}, "ground_state": {"method": "r²SCAN+rVV10", "program": "dft", "energy_above_hull_meV_per_atom": 19, "magnetic_order": "none"}, "notes_on_the_results": {"notes": ["Every transition is moved up by 0.64 eV, which makes the least direct gap 2.18 eV, as in HSE06. That is also its band gap.", "The transition across r²SCAN+rVV10's least direct gap, at Γ, is forbidden or nearly so: its Kane energy 2|p|²/m is under 0.01 eV. The first transition at that point whose mean Kane energy is 1 eV or more lies 0.70 eV higher.", "Direct absorption that is under 1 per μm, but can still matter in a thick piece, begins at the least direct gap of 2.18 eV.", "Some polarisation reaches 1 per μm at 2.53 eV, and at 2.69 eV all of them do, a spread of 0.15 eV. By axis, it is first reached at 2.53 eV across c and 2.69 eV along c.", "Up to 9 eV, the mean ε₂, smoothed by 0.1 eV, has peaks of 1.4 at 3.7 eV, 3.1 at 6.4 eV, 4.7 at 7.0 eV and 4.8 at 8.2 eV.", "The mean index rises by 0.1234 from 656 to 486 nm, for an Abbe number of 8.0, which doesn't count, since the crystal absorbs at or near those wavelengths.", "Sunlight (AM1.5G) offers 10.9 mA/cm² above the band gap of 2.18 eV, of which a film 500 nm thick on a mirror, with no reflection at its front, absorbs 5.8. With only the radiative loss of a perfect absorber with that gap, a film's efficiency would be 9.9%.", "Spin–orbit coupling, which is left out, narrows the least direct gap by 0.24 eV, and may move the onsets by as much. The absorption at 589 nm could then be much stronger."]}, "run_times": {"this_property": ["HSE06 single point with band energies (9 atoms, 3×3×3 k-mesh, bands at 4 k-points): 8 s on 16 vCPUs (AMD EPYC).", "r²SCAN+rVV10 single point with independent-particle optics (9 atoms, 75 k-points, 101 bands, k·p interpolation between the k-points): 27 s on 4 vCPUs (AMD EPYC).", "r²SCAN+rVV10 single point with independent-particle optics (9 atoms, 75 k-points, 1 k-point for the optics, 19 empty bands): 16 s on 4 vCPUs (AMD EPYC).", "Together these used 5.0 vCPU-minutes."]}}